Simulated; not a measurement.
{"formula": "Nd4Os6O19", "space_group": "I23", "property": "effective masses", "method": {"name": "r²SCAN without spin–orbit coupling or phonons, as the bare bands' conductivity masses, averaged over each edge's carriers at 300 K", "program": "Our DFT code and BoltzTraP2 26.3.1", "known_error": "Our tests don't cover masses that fail their checks, or that are from a gap under 0.1 eV."}, "notes": ["Carrier masses, by BoltzTraP2 on our DFT code's bands in r²SCAN without spin–orbit coupling, whose gap is 0.07 eV. They are averaged over the carriers in all of a band edge's valleys at 300 K, with one relaxation time, and over magnetic domains. Below, k is in the reciprocal axes of the conventional cell. The figures in these notes are only a guide, and aren't given as values.", "The remaining notes are on the crystal's structure and ground state.", "Nd is calculated as trivalent, with its 4f electrons held in the core, so their moment and levels are left out. Its PAW file is pslibrary's, regenerated with an added f projector that was set by agreement with VASP.", "The ground state's band edges weren't searched for again with spin–orbit coupling, so its gap with that may be too wide. The ground state's two gaps alone don't show whether spin–orbit coupling has inverted the bands.", "The ground state's values with spin–orbit coupling are our DFT code's without it, plus the changes that VASP finds in r²SCAN, since our DFT code can't add it with our PAW files that hold 4f electrons in the core.", "The magnetic orders were compared without spin–orbit coupling, which is strong on Os, and can change which is lowest.", "r²SCAN can choose the wrong magnetic order, or give one to a crystal that really has none."], "caution": "Some of these results are doubtful; see the notes after them.", "structure": {"cell": {"a": 8.961}, "sites": [["Nd", "8c", 0.1581, 0.1581, 0.1581], ["Os", "12e", 0.3644, 0.5, 0], ["O", "2a", 0, 0, 0], ["O", "12d", 0.3211, 0, 0], ["O", "24f", 0.0267, 0.3406, 0.7179]], "relaxed_in": "r²SCAN", "starting_structure": "a measured one from the Crystallography Open Database"}, "values": {"electron_mass_mₑ": null, "hole_mass_mₑ": null}, "ground_state": {"method": "r²SCAN", "program": "our DFT code", "energy_above_hull_meV_per_atom": 2, "magnetic_order_without_4f_moments": "ferrimagnetic", "kind_of_order_is_decided_in_this_method": false}, "notes_on_the_results": {"notes": ["Electrons, whose edge lies at Γ: 1.37 mₑ in all directions. Their density-of-states mass, that of one band with both spins which would hold as many carriers as all their valleys do, is 0.74 mₑ. At the edge's own wavevector, the next band of its spin lies 0.41 eV higher. Among the states within 0.1 eV of the edge, that vertical distance falls to about 0.22 eV. The other spin's edge lies about 0.22 eV higher.", "Holes, whose edge lies at a point near k = (0.41, 0, 0): 2.17 mₑ in all directions. Their density-of-states mass, that of one band with both spins which would hold as many carriers as all their valleys do, is 2.29 mₑ. At the edge's own wavevector, the next band of its spin lies 0.67 eV lower. Among the states within 0.1 eV of the edge, that vertical distance falls to about 0.43 eV. The other spin's edge lies about 0.13 eV lower.", "With a gap under 0.1 eV the masses are unsure, since a slight error in the levels could close it, or change a light mass greatly.", "The remaining notes are on the crystal's structure and ground state.", "The magnetic order is undecided, since the lowest states are too close to rank with confidence.", "In its magnetic order, a distortion shifts atoms by up to 0.02 Å, which is averaged out in the structure that is given.", "Without a U, the gap in r²SCAN of a compound with moments on an open d shell can be several times too narrow."]}, "run_times": {"this_property": ["Our DFT code, r²SCAN single point with band energies, 6 runs (29 atoms, 256 k-points, spin-polarised): from 54 s (bands at 1 k-point) to 5.0 min (bands at 245 k-points) on 16 vCPUs, summing to 19 min.", "BoltzTraP2, band interpolation and Boltzmann transport (29 atoms, 11 bands, 495 irreducible k-points): 7 s on 4 vCPUs (Intel Xeon).", "Together these used 5.1 vCPU-hours."]}}